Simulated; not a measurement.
{"formula": "BaMg(CO3)2", "space_group": "R-3c", "property": "Bader charges", "method": {"name": "r²SCAN, with Bader's analysis of the density", "program": "our DFT code", "known_error": "In our tests on over 100 crystals, our DFT code's and VASP's mean charges of an element differed by 0.01 e in the median, and by about 0.3 e at most, in perchlorates, where our DFT code's match a calculation with all the electrons."}, "notes": ["A Bader charge is not an oxidation state: in a salt it's usually smaller, and in an alloy it also counts how the atoms share the space.", "Our own script averages the atoms' charges, and gives any maximum of the density on a bond between two like atoms of a non-metal or metalloid to those atoms.", "The remaining notes are on the crystal's structure and ground state.", "The gap in r²SCAN is typically 20 to 30% too narrow, by our tests."], "values": {"mean_charges_e": {"Ba": 1.69, "Mg": 1.79, "C": 2.37, "O": -1.37}, "mean_basin_volumes_Å3": {"Ba": 23.9, "Mg": 4.6, "C": 3.3, "O": 14.5}}, "structure": {"cell": {"a": 5.025, "c": 33.491}, "sites": [["Ba", "6a", 0, 0, 0.25], ["Mg", "6b", 0, 0, 0], ["C", "12c", 0, 0, 0.1306], ["O", "36f", 0.0418, 0.482, 0.2962]], "relaxed_in": "r²SCAN", "starting_structure": "a calculated one from the Materials Project"}, "ground_state": {"method": "r²SCAN", "program": "our DFT code", "energy_above_hull_meV_per_atom": 1, "magnetic_order": "none"}, "run_times": {"this_property": ["Our DFT code, r²SCAN single point with Bader charges (20 atoms, 200 k-points): 14 s on 4 vCPUs (AMD EPYC)."]}}